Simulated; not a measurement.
{"formula": "NaWF5", "space_group": "C2/c", "property": "refractive index and optical absorption", "method": {"name": "r²SCAN+U by independent particles, moved to HSE06's gap, without excitons, local fields, phonons or spin–orbit coupling", "program": "dft", "known_error": "We have no test on magnets, and in our tests on 54 other crystals with direct gaps over 1.2 eV, it missed the refractive index measured below the gap by 3% on average."}, "notes": ["In a magnet one shift for all transitions is crude, and those within an ion's own shell, which colour many such crystals, are missing. If p, d or f levels of W form a band edge, spin–orbit coupling mixes them, which can brighten a weak or forbidden transition, though not one that parity forbids, and can shrink the spread between polarisations.", "Spin–orbit coupling, which is left out, may change the gap and this spectrum.", "The onsets share the error of HSE06's gap. In our one test on a magnet of a 4d or 5d metal HSE06's gap was about 2 eV wider than the measured one, and in 44 magnetic insulators of 3d metals it missed by 0.7 eV on average.", "Coordinates of k are in the reciprocal axes of the conventional cell.", "The remaining notes are on the crystal's structure and ground state.", "The gap in r²SCAN+U may be too narrow, but a U on Mo or W can also open a gap in a crystal that is really a metal.", "The magnetic orders were compared without spin–orbit coupling, which is strong on W, and can change which is lowest.", "r²SCAN+U can choose the wrong magnetic order, or give one to a crystal that really has none."], "caution": "The crystal's structure or ground state is in some doubt; see the notes after the results.", "values": {"refractive_index_at_long_wavelengths": 1.5, "electronic_permittivity": 2.24, "refractive_index_at_589_nm": 1.51, "refractive_index_at_589_nm_by_polarisation": {"along c": 1.48, "along b": 1.53, "perpendicular to the bc plane": 1.53}, "birefringence_at_long_wavelengths": 0.053, "birefringence_at_589_nm": 0.055, "abbe_number": null, "onset_of_direct_absorption_at_1_per_μm_eV": 3.63, "onset_above_band_gap_eV": 1.04, "onset_of_direct_absorption_at_10_per_μm_eV": 4.29, "direct_absorption_at_589_nm_per_μm": 0, "efficiency_of_an_ideal_solar_cell_0.5_μm_thick_by_direct_absorption_percent": 0.5}, "structure": {"cell": {"a": 9.174, "b": 6.667, "c": 7.809, "beta": 115.39}, "sites": [["Na", "4e", 0, 0.471, 0.25], ["W", "4a", 0, 0, 0], ["F", "4e", 0, 0.1034, 0.25], ["F", "8f", 0.0173, 0.2864, 0.9661], ["F", "8f", 0.2321, 0.0241, 0.6231]], "relaxed_in": "r²SCAN+U (U = 3 eV on W)", "starting_structure": "a calculated one from the Alexandria database"}, "ground_state": {"method": "r²SCAN+U", "program": "dft", "energy_above_hull_meV_per_atom": 2, "magnetic_order": "antiferromagnetic"}, "notes_on_the_results": {"notes": ["Every transition is moved down by 0.14 eV, which makes the least direct gap 2.62 eV, as in HSE06. The band gap in HSE06 is 2.59 eV, and without phonons nothing is absorbed between the two.", "The transition across r²SCAN+U's least direct gap, at the zone-boundary point k = (0.5, 0.5, 0), is forbidden or nearly so: its Kane energy 2|p|²/m is under 0.01 eV. No transition at that point up to 3.0 eV higher has a mean Kane energy of 1 eV.", "Direct absorption that is under 1 per μm, but can still matter in a thick piece, begins at the least direct gap of 2.62 eV.", "Some polarisation reaches 1 per μm at 3.61 eV, and each has done so by 6.16 eV. But they don't all reach it at once until 6.36 eV.", "Up to 10 eV, the mean ε₂, smoothed by 0.1 eV, has peaks of 0.28 at 4.3 eV, 1.8 at 6.6 eV, 1.6 at 7.7 eV and 2.3 at 8.1 eV.", "The mean index rises by 0.0133 from 656 to 486 nm, for an Abbe number of 38.7, which doesn't count, since the crystal absorbs at or near those wavelengths.", "Sunlight (AM1.5G) offers 5.1 mA/cm² above the band gap of 2.59 eV, of which a film 500 nm thick on a mirror, with no reflection at its front, absorbs 0.2. With only the radiative loss of a perfect absorber with that gap, a film's efficiency would be 0.5%.", "The remaining notes are on the crystal's structure and ground state.", "The lowest calculated mixture of competing phases rests on the fitted energy of W, with which that metal's compounds are usually off by 0.1 eV for each of its atoms, and seldom by over 0.3. Alloys and other metal-rich compounds of W are left out in r²SCAN+U, and one of them might lower the mixture.", "In rougher runs, whose k-points may differ, another magnetic order lies only 3.0 meV per W above the one that is given, and has a gap in r²SCAN+U that is about 0.4 eV narrower."]}, "run_times": {"this_property": ["HSE06 single point with band energies, 2 runs (14 atoms, 36 k-points, spin-polarised): 46 s (bands at 5 k-points) and 57 s (bands at 7 k-points) on 16 vCPUs (Intel Xeon).", "PBEsol+U single point, 2 runs (14 atoms, 12 k-points, spin-polarised): 6 to 7 s each on 4 vCPUs (Intel Xeon).", "PBEsol+U search for the lowest filling of the orbitals (14 atoms, 12 k-points, spin-polarised, light settings): 21 s on 4 vCPUs (Intel Xeon).", "r²SCAN+U single point with independent-particle optics (14 atoms, 196 k-points, 114 bands, k·p interpolation between the k-points, spin-polarised): 1.8 min on 16 vCPUs (Intel Xeon).", "r²SCAN+U single point with independent-particle optics (14 atoms, 196 k-points, 1 k-point for the optics, 34 empty bands, spin-polarised): 57 s on 16 vCPUs (Intel Xeon).", "Together these used 74 vCPU-minutes."]}}